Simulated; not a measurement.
{"material": "amorphous Hf₈₉Al₁₁ oxynitride with 5% N", "family": "amorphous high-κ oxides", "design": {"base": "Hf", "second": "Al", "second_percent": 11, "third": null, "third_percent": 0, "fourth": null, "fourth_percent": 0, "nitrogen": 5}, "nominal_atomic_percent": {"Al": 3.8, "Hf": 30.72, "N": 3.27, "O": 62.21}, "method": "One cell of this glass, which learned potentials quenched from the melt and DFT then relaxed. One cell's values scatter about the glass's. Springs kept the hot anions from pairing. So fast a quench leaves more disorder than a real glass has, and the composition may really crystallise or unmix. VASP then calculated the cells in r²SCAN+rVV10 at one k-point, without spin. A learned potential proposes how the ions follow a strain or a field, and directions in which it slides are pinned. That can leave one cell's modulus a fifth too high. The moduli are Voigt's averages, an upper bound. Neighbours are counted within 1.32 times the cation's usual distance to its three nearest anions, and their means are over the cations. The mean bond length averages each kind of bond's median. The formation energy is from the elements' crystals and molecules, with no correction. The electrons' responses are plain r²SCAN's. The spectrum is of independent electrons on a finer mesh, with the empty bands raised by HSE06's shift. Tauc's line is fitted where α is 30,000 to 200,000 per cm, and no gap is given where it ends well below the cells' lowest transitions. The index is at 633 nm, from ε∞ in a finite field, with that spectrum's dispersion.", "check_against_measurements": {"summary": "Against measurements on dense films and bulk glasses of oxides and oxynitrides, this method's mean error, and its root-mean-square error in a change, were: density 1% low and 5% (45 cases); Young's modulus 18% low and 21% (29 cases); index 1% high and 3% (34 cases); dielectric constant κ 3% low and 37% (76 cases); Tauc gap 13% low and 23% (31 cases, and 1 with no value). Over amorphous materials of all sorts, they were 1% high and 2% for 50 bond lengths, and 1% high and 13% for 53 coordination numbers. No formation energy or thermal conductivity was compared.", "properties": {"density": {"bar": "met", "least_change_taken_as_resolved": "12%"}, "Young's modulus": {"bar": "missed, with an error in a change of 21% (23% among films), against a bar of 11% and 64% for predicting no change", "least_change_taken_as_resolved": "26%"}, "refractive index": {"bar": "missed, with an error in a change of 4.1% among films, against a bar of 3.5% and 19% for predicting no change", "least_change_taken_as_resolved": "7%"}, "dielectric constant κ": {"bar": "missed, with an error in a change of 37% (45% among films), against a bar of 15% and 90% for predicting no change", "least_change_taken_as_resolved": "57%"}, "Tauc gap": {"bar": "missed, with an error in a change of 23%, against a bar of 9% and 39% for predicting no change", "least_change_taken_as_resolved": "26%"}, "mean bond length": {"bar": "missed, with an error in a change of 2.7% among films, against a bar of 2% and 22% for predicting no change", "least_change_taken_as_resolved": "4%"}, "mean coordination number": {"bar": "missed, with an error in a change of 13% (15% among films), against a bar of 10% and 69% for predicting no change", "least_change_taken_as_resolved": "17%"}}}, "atoms_in_the_cell": {"Al": 5, "Hf": 30, "N": 3, "O": 63}, "density_g_per_cm3": 8.645, "youngs_modulus_gpa": 155.545, "mean_coordination": 5.971, "mean_bond_length_angstrom": 2.078, "formation_energy_ev_per_atom": -3.551, "static_dielectric_constant": 17.342, "refractive_index": 2.059, "tauc_gap_ev": 5.179, "bulk_modulus_gpa": 143.232, "shear_modulus_gpa": 58.963, "electronic_dielectric_constant": 4.112, "hse06_gap_between_levels_at_gamma_ev": 5.286, "failures": [], "structure_from_the_learned_potential": {"cubic_cell_side_angstrom": 10.799, "positions_angstrom": {"Al": [[6.268, 5.462, 3.953], [2.427, 7.885, 3.854], [0.885, 5.539, 2.696], [3.96, 3.41, 4.561], [3.904, 5.482, 2.264]], "Hf": [[8.085, 5.551, 1.064], [8.384, 9.333, 1.898], [10.642, 1.175, 10.619], [9.643, 7.784, 6.293], [2.64, 2.67, 1.48], [7.366, 10.499, 4.783], [3.313, 2.47, 7.239], [0.225, 8.424, 0.907], [8.822, 7.451, 9.381], [3.616, 5.053, 9.342], [3.259, 10.266, 9.589], [7.147, 2.694, 5.825], [5.5, 2.579, 10.226], [0.297, 2.325, 5.428], [1.139, 5.39, 5.863], [0.393, 4.578, 8.746], [0.399, 10.623, 7.566], [5.605, 7.838, 9.535], [3.296, 7.672, 0.802], [1.673, 7.424, 8.566], [9.184, 4.557, 4.022], [7.703, 1.823, 2.122], [5.132, 10.745, 1.31], [10.61, 10.071, 4.248], [6.701, 5.608, 6.925], [3.984, 9.89, 6.592], [5.232, 8.268, 4.064], [2.863, 0.326, 3.587], [7.895, 10.71, 8.412], [8.41, 3.242, 9.486]], "N": [[4.752, 9.007, 0.273], [7.318, 4.604, 5.104], [3.873, 7.269, 2.811]], "O": [[9.654, 0.685, 8.739], [3.473, 0.656, 5.454], [0.818, 2.31, 1.081], [1.361, 0.396, 9.464], [5.048, 2.966, 5.89], [10.092, 8.687, 2.812], [3.508, 7.295, 9.484], [7.164, 10.728, 1.152], [8.053, 3.788, 2.432], [9.927, 5.491, 2.236], [9.292, 5.278, 9.737], [7.415, 0.676, 6.615], [0.471, 8.982, 5.903], [4.592, 10.098, 3.163], [10.42, 2.949, 9.451], [2.482, 6.069, 7.261], [7.35, 9.012, 9.361], [6.964, 8.993, 3.283], [6.818, 1.554, 4.105], [9.87, 6.14, 5.164], [1.524, 6.443, 4.184], [6.924, 6.208, 2.517], [0.398, 4.104, 4.117], [3.365, 2.327, 3.355], [5.812, 2.022, 1.445], [8.834, 2.041, 0.436], [9.465, 9.105, 7.93], [7.103, 6.668, 10.336], [1.654, 5.709, 9.842], [9.126, 2.737, 5.009], [10.022, 10.233, 0.684], [3.435, 8.492, 5.203], [10.163, 0.528, 5.922], [7.554, 3.811, 7.636], [7.019, 4.013, 10.695], [3.726, 0.677, 7.958], [2.357, 4.604, 2.228], [0.063, 6.5, 7.561], [1.409, 7.009, 1.668], [4.632, 0.775, 10.283], [8.789, 9.156, 5.157], [4.24, 5.856, 0.54], [8.978, 7.68, 0.73], [8.831, 0.193, 3.201], [4.727, 3.408, 8.529], [4.854, 9.28, 8.319], [1.994, 9.059, 0.046], [0.913, 1.027, 3.934], [2.541, 3.715, 5.614], [7.091, 1.608, 9.232], [1.681, 9.419, 3.372], [2.247, 3.653, 8.517], [8.048, 6.911, 7.458], [1.398, 1.513, 6.957], [0.082, 3.95, 6.819], [5.766, 9.584, 5.624], [4.79, 4.598, 3.509], [5.837, 6.68, 5.214], [5.322, 6.032, 8.318], [3.097, 0.644, 1.514], [3.744, 3.477, 0.048], [2.184, 9.32, 7.876], [0.001, 7.825, 9.778]]}}, "structure_relaxed_by_dft": {"cubic_cell_side_angstrom": 10.79, "positions_angstrom": {"Al": [[6.262, 5.462, 3.948], [2.409, 7.879, 3.821], [0.891, 5.521, 2.723], [3.963, 3.401, 4.548], [3.91, 5.469, 2.252]], "Hf": [[8.089, 5.532, 1.059], [8.369, 9.301, 1.903], [10.628, 1.174, 10.614], [9.648, 7.785, 6.285], [2.629, 2.674, 1.472], [7.352, 10.489, 4.776], [3.309, 2.46, 7.226], [0.213, 8.404, 0.927], [8.798, 7.429, 9.367], [3.598, 5.06, 9.298], [3.254, 10.274, 9.59], [7.148, 2.689, 5.812], [5.493, 2.593, 10.213], [0.294, 2.331, 5.416], [1.161, 5.392, 5.879], [0.408, 4.577, 8.743], [0.389, 10.625, 7.557], [5.595, 7.829, 9.531], [3.295, 7.655, 0.802], [1.657, 7.443, 8.629], [9.172, 4.567, 4.017], [7.703, 1.818, 2.123], [5.131, 10.749, 1.308], [10.595, 10.069, 4.231], [6.694, 5.597, 6.914], [3.96, 9.879, 6.59], [5.221, 8.26, 4.075], [2.86, 0.327, 3.577], [7.884, 10.702, 8.397], [8.409, 3.226, 9.464]], "N": [[4.736, 9.004, 0.278], [7.318, 4.6, 5.09], [3.881, 7.253, 2.816]], "O": [[9.637, 0.709, 8.733], [3.454, 0.666, 5.454], [0.798, 2.313, 1.098], [1.358, 0.4, 9.458], [5.052, 2.951, 5.873], [10.065, 8.657, 2.829], [3.513, 7.282, 9.476], [7.159, 10.711, 1.167], [8.064, 3.781, 2.41], [9.936, 5.484, 2.225], [9.28, 5.274, 9.711], [7.422, 0.684, 6.601], [0.482, 8.983, 5.873], [4.599, 10.104, 3.163], [10.422, 2.953, 9.46], [2.485, 6.015, 7.342], [7.336, 9.002, 9.343], [6.95, 8.98, 3.293], [6.818, 1.551, 4.088], [9.867, 6.137, 5.165], [1.533, 6.436, 4.201], [6.941, 6.204, 2.524], [0.408, 4.117, 4.117], [3.367, 2.318, 3.342], [5.813, 2.025, 1.439], [8.815, 2.019, 0.415], [9.469, 9.114, 7.924], [7.098, 6.667, 10.338], [1.649, 5.702, 9.875], [9.118, 2.742, 4.988], [10.03, 10.218, 0.706], [3.404, 8.508, 5.174], [10.146, 0.535, 5.917], [7.55, 3.8, 7.613], [7.023, 4.009, 10.671], [3.725, 0.674, 7.953], [2.36, 4.6, 2.229], [0.091, 6.525, 7.547], [1.421, 7.017, 1.716], [4.628, 0.787, 10.273], [8.783, 9.159, 5.159], [4.25, 5.85, 0.532], [8.969, 7.665, 0.738], [8.828, 0.185, 3.193], [4.727, 3.414, 8.506], [4.829, 9.267, 8.317], [1.969, 8.986, 10.764], [0.917, 1.027, 3.932], [2.548, 3.716, 5.606], [7.075, 1.601, 9.21], [1.673, 9.412, 3.318], [2.238, 3.63, 8.514], [8.053, 6.898, 7.44], [1.393, 1.519, 6.946], [0.083, 3.957, 6.81], [5.75, 9.58, 5.634], [4.786, 4.595, 3.509], [5.827, 6.671, 5.22], [5.327, 6.032, 8.31], [3.084, 0.639, 1.497], [3.733, 3.473, 0.041], [2.164, 9.314, 7.866], [10.758, 7.795, 9.787]]}}, "run_times": ["melt and quench on the learned potential PET-MAD-S 1.6 (with VASP's single points, to correct its pressure), 6 runs (99 to 101 atoms): 5,565 to 7,073 s each on 4 vCPUs (AMD EPYC).", "r²SCAN+rVV10 relaxation in VASP, 6 runs (99 to 101 atoms): 239 to 657 s each on 16 vCPUs (AMD EPYC, Intel Xeon).", "r²SCAN response to a field in VASP, 4 runs (99 to 101 atoms): 808 to 1,620 s each on 16 vCPUs (AMD EPYC, Intel Xeon).", "r²SCAN+rVV10 force constants in VASP, 4 runs (99 to 101 atoms): 675 to 919 s each on 16 vCPUs (AMD EPYC).", "r²SCAN+rVV10 elastic constants in VASP, 6 runs (99 to 101 atoms): 768 to 1,362 s each on 16 vCPUs (AMD EPYC).", "HSE06 levels in VASP, 4 runs (99 to 101 atoms): 168 to 350 s each on 16 vCPUs (AMD EPYC, Intel Xeon).", "r²SCAN optical spectrum in VASP, 4 runs (99 to 101 atoms): 469 to 794 s each on 16 vCPUs (AMD EPYC)."]}